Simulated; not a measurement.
{"what": "Modifying a surface, as before an etch: added O, on bare Rh(111)", "coverage": "9 O atoms in the cell, which is 12.1 per nm², or 3/4 for each (1×1) cell of the unreconstructed face", "series": "The coverage changes, through 1, 3, 4, 6, 9, 12 and 18 in the cell.", "method": "Plane-wave PAW DFT in our DFT code, with a smooth cutoff centred on 570 eV, a shifted 4×4 mesh, a dipole correction, and Gaussian smearing of 0.2 eV, extrapolated to zero. Slabs and gases were relaxed in r²SCAN+rVV10. RPBE and rev-vdW-DF2 are single points on the r²SCAN+rVV10 structures and lattice, and of those only rev-vdW-DF2 has dispersion. The cell keeps the untreated lattice, so a modified layer can be strained. Energies have no zero-point, thermal or spin–orbit terms, and none is a barrier. Each slab's energy had a search for lower electronic states, spin-polarised ones included. Each gas is the lowest of a few shapes, in each functional's own lowest spin, which needn't be the measured ground state.", "starting_surface": "Rh₆₀, over 74.6 Å². The slab was cut from the bulk crystal, with 5 atomic layers. The lowest 2 are held at the bulk's places.", "search": "Basin hopping with short anneals, on the learned potentials PET-MAD-XS and PET-MAD-S (1.6), which have no spin, tried 11,412 structures, with the added atoms on the surface, in its bonds and beneath it. From the lowest, 200 more were tried on another learned potential. The lowest structures on like materials and with other added elements were also tried here, first on a learned potential. The surface's own atoms could move, but none was added or lost. A structure didn't count if a molecule had come off, if two like added atoms had bonded, if one lay among the held atoms, or if it stood over 6 Å above the starting top. DFT calculated 16 of them and relaxed 2, with PET-MAD-S choosing the optimiser's steps. The lowest in this cell needn't be the real surface's form, nor one that it can reach.", "known_errors": "This kind's check against measurements passed for structures, and missed for energies and levels. In r²SCAN+rVV10, 25 bond lengths of adatoms on metals, Si and Ge were off by a mean 1.3% (0.03 Å), and the commonest site was right in all 30 layers, though for I on Ni(100) the lowest structure was a rebuilt one, and not the measured overlayer. It overbound H, O, Cl and I on metals by a mean 12% of the bond to the free atom (0.41 eV in 14 cases, against a mark of 8%), and by 28% in the four with a halogen. On those 14, rev-vdW-DF2 erred by 12% and RPBE by 5%. They take the lowest calculated coverage, which can be below the measured one. In r²SCAN+rVV10, eight changes of a work function, ionisation energy or electron affinity were off by a mean 38% (0.51 eV, against a mark of 25%), and 11 of 12 measured signs were right. The largest error was 87% (2.6 eV), for O on diamond, where the search found a rebuilt layer that the real surface needn't have. Against nine measured enthalpies of reactions among main-group gases, the bare electronic energies were off by a mean 2% (0.16 eV) in r²SCAN+rVV10, 8% in RPBE, 5% in rev-vdW-DF2 and 2% in HSE06. Against four of tungsten's fluorides, which also lack spin–orbit coupling, r²SCAN+rVV10 overbound by a mean 7% (0.9 eV). Removal energies haven't been checked against measurements, and aren't etch rates. They can jump by several eV between coverages, with how well the hole heals. Of about 1,600 whose remaining atoms another calculation also reached, a fifth were over 10% lower with the rest in its lowest known form. RPBE's removal energies can be far below the others'. In one test each on Si, TiN and HfO₂, relaxing the slabs in RPBE at its own volume raised them by 1, 5 and 19% (up to 0.65 eV), which closed under a fifth of that difference. A second search, twice as hard and from another seed, ended over 0.05 eV a cell above or below the first in 3 of 78 plain overlayers, and in 33 of 76 rebuilt layers. Those 33 differed by a median 3% of the mean reaction energy (0.04 eV), and four by over 10%. On the same structures and one k-point, VASP differed from our DFT code by a mean 0.7% in both 173 reaction energies (0.01 eV) and 100 removal energies (0.03 eV). Lower structures can still have been missed. A rebuilt layer's shift of levels depends on the structure that its search ended in, which all the methods share. In 76 such layers a second search moved it by a mean 22% (0.24 eV) in r²SCAN+rVV10, and by up to 2 eV, with a change of sign. It moved 78 plain overlayers' shifts by a mean 4%, and seven of those by 0.05 to 0.5 eV.", "doubts": ["Some of these results are doubtful; see the notes after them."], "lowest_structure_in_r²SCAN+rVV10": "Back bonds broken in the cell: 3. Added atoms that lie beneath a neighbour: 1.", "reaction_energies_eV (negative is downhill)": [{"reaction": "1/2 O₂(g) → O(surface)", "mean_from_the_starting_surface": {"r²SCAN+rVV10": -1.76, "RPBE": -1.12, "rev-vdW-DF2": -1.64}, "methods_on_its_sign": "they agree", "mean_from_6_to_9_in_the_cell": {"r²SCAN+rVV10": -1.28, "RPBE": -0.59, "rev-vdW-DF2": -1.13}}, {"reaction": "O(g) → O(surface)", "mean_from_the_starting_surface": {"r²SCAN+rVV10": -4.59, "RPBE": -4.01, "rev-vdW-DF2": -4.72}, "methods_on_its_sign": "they agree"}, {"reaction": "H₂O(g) → O(surface) + H₂(g)", "mean_from_the_starting_surface": {"r²SCAN+rVV10": 0.72, "RPBE": 1.24, "rev-vdW-DF2": 0.79}, "methods_on_its_sign": "they agree"}], "taking_off_an_atom": {"about": "The energy to take one atom of the surface into the gas, alone or with ligands from within 5 Å. PET-MAD-S ranked up to 12 unlike atoms that have enough within that reach, mostly with only their own and the nearest others, and DFT relaxed what the easiest of those left behind. That had no further search, so each value is an upper bound on its reaction's energy in this cell. A lone atom was taken from a modified site. Bonds and moves are net changes, since a like atom can drop into the hole. Only these products were tried.", "from_this_surface": [{"leaves_as": "Rh(g)", "its_unpaired_electrons_in_r²SCAN+rVV10": 3, "energy_eV": {"r²SCAN+rVV10": 6.99, "RPBE": 5.71, "rev-vdW-DF2": 7.15}, "methods_on_the_sign": "they agree", "bonds_cut": {"Rh–Rh": 9, "Rh–O": 1}, "atoms_tried": 3, "largest_move_of_the_rest_Å": 0.16, "doubts": ["Some of these results are doubtful; see the notes after them."], "notes_on_the_results": {"doubts": ["It's magnetic in r²SCAN+rVV10 (7.8 μB over all atoms) but hardly or not at all in RPBE, so that may be r²SCAN's known excess of magnetism.", "In r²SCAN+rVV10 the program warned of: unconfirmed state.", "In RPBE the program warned of: unconfirmed state.", "In rev-vdW-DF2 the program warned of: unconfirmed state."]}}, {"leaves_as": "RhO₂(g)", "its_unpaired_electrons_in_r²SCAN+rVV10": 1, "energy_eV": {"r²SCAN+rVV10": 6.57, "RPBE": 3.59, "rev-vdW-DF2": 5.53}, "methods_on_the_sign": "they agree", "bonds_cut": {"Rh–Rh": 4, "Rh–O": 6}, "its_ligands": "It had 2 of its 2 ligands already.", "atoms_tried": 3, "largest_move_of_the_rest_Å": 0.29, "doubts": ["Some of these results are doubtful; see the notes after them."], "notes_on_the_results": {"doubts": ["It's magnetic in r²SCAN+rVV10 (7.2 μB over all atoms) but hardly or not at all in RPBE, so that may be r²SCAN's known excess of magnetism."]}}], "from_the_starting_surface": [{"leaves_as": "Rh(g)", "its_unpaired_electrons_in_r²SCAN+rVV10": 3, "energy_eV": {"r²SCAN+rVV10": 7.18, "RPBE": 6.11, "rev-vdW-DF2": 7.41}, "methods_on_the_sign": "they agree", "bonds_cut": {"Rh–Rh": 9}, "atoms_tried": 1, "largest_move_of_the_rest_Å": 0.04, "doubts": ["Some of these results are doubtful; see the notes after them."], "notes_on_the_results": {"doubts": ["It's magnetic in r²SCAN+rVV10 (10.7 μB over all atoms) but hardly or not at all in RPBE, so that may be r²SCAN's known excess of magnetism.", "In r²SCAN+rVV10 the program warned of: unconfirmed state.", "In RPBE the program warned of: unconfirmed state.", "In rev-vdW-DF2 the program warned of: unconfirmed state."]}}]}, "the_modified_layer": {"about": "All in r²SCAN+rVV10, as means over each group. For the surface's own atoms, two numbers are the values before and after the modification. Bonds are judged by distance. A back bond joins two of the starting surface's atoms, other than H and terminal groups, and counts as broken once it's 25% longer or another atom has gone into it. ICOHP (more negative for a stronger covalent bond, and not a bond energy) and the bond order ICOBI come from our DFT code's own, still provisional projection, and compare only between bonds of the same elements. Bader's charges are left out where their basins are in doubt. Löwdin's depend on the projection, and show only trends.", "added_atoms": [{"atoms": "8 O, bonded to 3 Rh", "height_over_those_Å": 1.18, "Bader_charge_e": -0.73, "Löwdin_charge_e": -0.57, "O–Rh": {"length_Å": 1.969, "range_Å": [1.91, 2.02], "ICOHP_eV": -3.37, "ICOBI": 0.47}}, {"atoms": "1 O, bonded to 4 Rh, with at least one of those over 0.6 Å above it", "height_over_those_Å": -0.19, "Bader_charge_e": -0.95, "Löwdin_charge_e": -0.69, "O–Rh": {"length_Å": 1.988, "range_Å": [1.95, 2.0], "ICOHP_eV": -3.07, "ICOBI": 0.36}}], "lowest_and_highest_added_atom_over_the_starting_top_Å": [-0.3, 1.5], "mean_distance_to_the_nearest_like_added_atom_Å": {"O": 2.76}, "the_surface's_atoms": [{"atoms": "4 Rh, bonded to 1 O of the added atoms", "rise_Å": -0.02, "Bader_charge_e": [-0.02, 0.29], "change_of_Löwdin_charge_e": 0.24, "size_of_the_Hirshfeld_moment_μB": [0.22, 0.04], "back_bonds_an_atom": {"before": 9.8, "kept": 9.0, "broken": 0.8}, "kept_back_bonds": {"to": "Rh", "length_Å": [2.671, 2.682], "ICOHP_eV": [-1.25, -1.14], "ICOBI": [0.242, 0.22]}}, {"atoms": "6 Rh, bonded to 2 O of the added atoms", "rise_Å": 0.09, "Bader_charge_e": [-0.05, 0.47], "change_of_Löwdin_charge_e": 0.44, "size_of_the_Hirshfeld_moment_μB": [0.26, 0.03], "back_bonds_an_atom": {"before": 9.0, "kept": 9.0}, "kept_back_bonds": {"to": "Rh", "length_Å": [2.668, 2.676], "ICOHP_eV": [-1.27, -1.06], "ICOBI": [0.255, 0.21]}}, {"atoms": "3 Rh, bonded to 4 O of the added atoms", "rise_Å": 0.6, "Bader_charge_e": [-0.05, 0.98], "change_of_Löwdin_charge_e": 0.79, "size_of_the_Hirshfeld_moment_μB": [0.26, 0.01], "back_bonds_an_atom": {"before": 9.0, "kept": 8.0, "broken": 1.0}, "kept_back_bonds": {"to": "Rh", "length_Å": [2.671, 2.879], "ICOHP_eV": [-1.28, -0.58], "ICOBI": [0.257, 0.144]}}], "broken_back_bonds_in_the_cell": 3, "the_cell's_net_and_summed_absolute_moments_μB": {"before": [8.81, 10.3], "after": [3.51, 7.0], "note": "5.2 of that last sum lies on the held atoms at the slab's back, and not in the modified layer."}}, "levels_eV": {"work_function_before_and_after": {"r²SCAN+rVV10": [5.24, 6.54], "RPBE": [4.99, 6.11], "rev-vdW-DF2": [5.44, 6.52]}, "its_change": {"r²SCAN+rVV10": 1.3, "RPBE": 1.12, "rev-vdW-DF2": 1.08}}, "other_structures": {"others_that_r²SCAN+rVV10_relaxed_to_within_0.01_to_0.2_eV_a_cell": 0, "some_with_other_sites_or_bonds (which needn't be the next lowest)": [{"r²SCAN+rVV10_energy_above_this_one_eV_a_cell": 0.42, "added_atoms": "6 O bonded to 3 Rh, in an fcc hollow; 3 O bonded to 3 Rh, in an hcp hollow. Broken bonds of the surface's own: 0."}]}, "structure": {"about": "Relaxed in r²SCAN+rVV10, in Cartesian Å, and without its 36 deepest atoms.", "cell": [[9.279, 0.0, 0.0], [-4.639, 8.036, 0.0], [0.0, 0.0, 28.0]], "added": ["O 2.18 6.45 12.20", "O 6.82 1.58 12.20", "O -4.36 8.04 12.20", "O -0.40 8.04 12.17", "O 4.84 5.01 12.17", "O 0.20 3.03 12.17", "O 3.09 2.68 12.05", "O -1.55 5.36 12.05", "O 3.09 8.03 10.40"], "others": ["Rh 1.31 8.04 11.30", "Rh 3.98 6.49 11.30", "Rh -0.65 1.55 11.30", "Rh -0.68 4.12 10.79", "Rh 1.59 2.81 10.79", "Rh 3.73 1.31 10.79", "Rh 6.23 5.23 10.79", "Rh -0.91 6.72 10.79", "Rh 3.96 3.92 10.79", "Rh 1.58 5.41 10.70", "Rh -3.16 8.03 10.70", "Rh 6.22 2.62 10.70", "Rh 5.41 6.68 8.56", "Rh 5.40 1.33 8.56", "Rh 3.11 5.35 8.56", "Rh 0.77 1.36 8.56", "Rh -1.53 2.68 8.56", "Rh 0.76 6.71 8.56", "Rh 0.78 4.03 8.54", "Rh 3.07 0.00 8.54", "Rh 5.42 4.00 8.54", "Rh -1.55 5.36 8.54", "Rh 3.09 2.68 8.54", "Rh 7.73 0.00 8.45"]}, "notes_on_the_results": {"doubts": ["It's magnetic in r²SCAN+rVV10 (7.0 μB over all atoms) but hardly or not at all in RPBE, so that may be r²SCAN's known excess of magnetism.", "Of the starting surface: It's magnetic in r²SCAN+rVV10 (10.3 μB over all atoms) but hardly or not at all in RPBE, so that may be r²SCAN's known excess of magnetism."]}, "run_times": ["r²SCAN+rVV10 relaxation of the starting surface in our DFT code, with other functionals' single points (60 atoms): 2,460 s on 16 vCPUs (AMD EPYC).", "r²SCAN+rVV10 relaxations of a gas in our DFT code, with other functionals' single points, 6 runs (1 to 3 atoms): 29 to 2,638 s each on 8 vCPUs (AMD EPYC).", "relaxations with the treatment undone, on the learned potential PET-MAD-S (1.6): 14 s on 32 vCPUs (AMD EPYC).", "r²SCAN+rVV10 relaxations of the surfaces that products leave behind, in our DFT code, with other functionals' single points, 2 runs (59 to 66 atoms): 1,596 to 4,565 s each on 32 vCPUs (AMD EPYC).", "basin hopping on the learned potentials PET-MAD-XS and PET-MAD-S (1.6), 2 runs (69 atoms): 1,493 to 1,621 s each on 16 vCPUs (AMD EPYC, Intel Xeon).", "random changes to structures, with no calculation: 10 s on 4 vCPUs (AMD EPYC).", "relaxations with a learned potential, and not DFT, 3 runs (69 atoms): 1 to 16 s each on one shared H100.", "r²SCAN+rVV10 relaxations of a coverage's candidates in our DFT code, with other functionals' single points (69 atoms): 10,193 s on 32 vCPUs (Intel Xeon)."]}